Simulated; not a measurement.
{"property": "core-level binding energies and their shifts (XPS)", "surface": "bare CoSi₂(111), ending in a Si–Co–Si trilayer", "species": "H2O (water), adsorbed whole. Its O is bonded to 1 Si of the surface.", "structure_from": "r²SCAN+rVV10 in our DFT code relaxed it, after a search with a learned potential. It's the lowest structure found in which the adsorbate stays whole, and its reactions, which may lead lower, weren't searched for. In that functional it lies at -0.53 eV from the clean slab and the free adsorbate.", "series": ["Core levels after adsorption of the hydrides of C, N, O and F on bare CoSi₂(111), ending in a Si–Co–Si trilayer, changing the element", "Core levels after adsorption of the hydrides of group 16 on bare CoSi₂(111), ending in a Si–Co–Si trilayer, changing the element", "Core levels after adsorption of water and the alcohols, ROH, on bare CoSi₂(111), ending in a Si–Co–Si trilayer, changing the group R", "Core levels after adsorption of OHx on bare CoSi₂(111), ending in a Si–Co–Si trilayer, changing the number of H", "Core levels after adsorption of oxidants on bare CoSi₂(111), ending in a Si–Co–Si trilayer, changing the oxidant", "Core levels after adsorption of H2O on bare silicides and aluminides, changing the compound"], "slab": "The slab was cut from the bulk crystal, with 3 Si–Co–Si trilayers. The lowest is held at the bulk's places. Here its cell has 54 Si, 27 Co, O and 2 H in all, on 1.10 nm², which makes 0.91 of the added species per nm².", "definition": "A binding energy is the energy that takes one electron out of that atom's core shell, with the other electrons relaxed and the nuclei held, as in the main line of an X-ray photoelectron spectrum (XPS). It counts from the Fermi level. For a shift from a gas, the clean face's work function is added. A shift is this line less the other, so that a positive one is a higher binding energy. Its initial-state part is the change in the depth of the shell's Kohn–Sham level without a hole, and its final-state part is the rest, which is negative where the hole is better screened. Satellites, multiplets and vibrations are left out.", "method": "Plane-wave PAW DFT in VASP 6.6.1, in r²SCAN, RPBE and PBEsol, all on that one structure, with a cutoff of 450 eV, real-space projectors, Gaussian smearing of 0.15 eV, a shifted 3×3 mesh, and the Coulomb kernel cut off across the vacuum. The PAW files are Si_GW, Co, O and H. Each energy is the difference of two self-consistent total energies, with and without the hole (ΔSCF). The hole is spherical and has no spin, and the rest of the core is frozen. The runs have no spin. The electron goes to the Fermi level. Our own classical correction, for a charge and its mirror image with the calculated dipole, takes out the repulsion of the hole's periodic images. Charges are Bader's, from critic2, and count the hole's own. They're only a rough guide to a shift, since a hole makes its atom's basin swell, and the border between two atoms of one element moves easily. So a species' gain of Bader electrons overstates what the hole draws from the slab, most of all where its atom is bonded to the surface. A bond here is a distance within about 0.4 Å of the sum of two covalent radii.", "scale": "The calculation gives only differences, so each functional is made to match one measured line of each element, which no shift depends on: O 1s at 539.9 eV in H2O gas (as given by Ozaki et al., 2016); Si 2p3/2 at 107.1 eV in SiH4 gas (our estimate from the 107.3 eV that Ozaki et al., 2016 give for Si 2p, which we take for the doublet's centre); Co 2p3/2 at 778.06 eV from the Fermi level in CoTe₂ (as given by Shelke et al., 2025).", "known_errors": "Our lab check was on faces of metals, clean and with atoms or small molecules. r²SCAN missed 19 measured shifts of the substrate's own top atoms by 0.07 eV on average, or 20% of their mean size (RPBE by 0.06 eV and PBEsol by 0.06 eV), and by 0.1 at most, and had the right sign in 15 of the 15 of 0.2 eV or more. It missed 34 binding energies by 0.20 eV on average, or 0.05% (RPBE by 0.26 eV and PBEsol by 0.27 eV), and by 0.7 at most. In a change of those from one species or surface to another it missed by 0.29 eV, or 23% of the changes' mean size. That met our own marks. It had no case like this one, with such a species on this sort of substrate, so these values' errors may be larger. The scale of Co is set in a metallic crystal, and carries over to other materials less well. On such scales r²SCAN's binding energies of gases were off from measurements by -0.1 to +0.1 eV for Sn, -1.2 to -0.3 eV for Ti, -1.1 to -0.3 eV for Cr, +0.3 to +0.4 eV for Fe and +0.2 to +0.9 eV for Co (at most 0.3%), and no other element was tested. A distance between such a line and another element's has that error too, and shifts between like compounds should be surer. On the molecules by which we chose the PAW files, r²SCAN's shifts differed on average from those of all-electron PySCF, whose whole core relaxes, by 0.03 eV for O (2%; 8 molecules; 0.05 eV in the final-state part alone), 0.18 eV for Si (7%; 6 molecules; 0.11 eV in the final-state part alone) and 0.04 eV for Co (5%; 2 molecules; 0.17 eV in the final-state part alone). In tests on Al, Cu or Ru, a line moved by 0.02 eV on average and 0.07 at most with the holes twice as far apart, at the same coverage (6 holes, in PBEsol); by 0.01 eV on average and 0.02 at most with a finer k-mesh (6 holes, in PBEsol); by 0.04 eV on average and 0.14 at most with a cutoff of 600 eV and exact projectors (6 holes, in r²SCAN). At the top of a tall species the holes' distance moved one by 0.11 eV. No thicker slab of a metal was tested. No shift of a surface species from a free molecule was checked against measurements, and such a one also has the error of the face's vacuum level. The lines are for this coverage, and include the field of the species in the other cells. In three PBEsol tests outside metals, a quarter of the coverage moved a line by 0.14 to 0.37 eV, or 14 to 27% of the species' change to the vacuum level. A line also depends on its structure: bonds 0.02 Å shorter moved one molecule's Hf 4f by 0.22 eV.", "substrate": {"about": "Its own lines are of a hole in a supercell of 81 atoms of the bulk crystal, at the slab's calculated lattice. The scales' crystals have lattices of their own, so even a pure metal's line can differ a little from the one that sets its scale.", "binding_energy_eV": {"Co 2p3/2": {"r²SCAN": 778.54, "RPBE": 778.61, "PBEsol": 778.59}, "Si 2p3/2": {"r²SCAN": 99.39, "RPBE": 99.5, "PBEsol": 99.58}}, "clean_face's_work_function_eV": {"r²SCAN": 5.29, "RPBE": 5.06, "PBEsol": 5.2}, "work_function_with_the_species_in_r²SCAN_eV": 4.64}, "lines": [{"line": "O 1s", "atom": "O1", "which_is": "O in H2O, bonded to 2 H, and to Si of the surface", "atoms_like_it_with_itself": 1, "bond_lengths_ang": {"H": [0.98, 0.98], "surface Si": [1.99]}, "height_over_the_clean_face's_outermost_heavy_atom_ang": 1.9, "binding_energy_eV": {"r²SCAN": 534.11, "RPBE": 534.02, "PBEsol": 534.01}, "shifts": [{"from": "free H2O's O bonded to 2 H", "eV": {"r²SCAN": -0.5, "RPBE": -0.82, "PBEsol": -0.69}, "initial-state_part_in_r²SCAN_eV": 3.62, "final-state_part_in_r²SCAN_eV": -4.12}], "in_r²SCAN": {"bader_charge_without_and_with_the_hole_e": [-1.39, -1.07], "species'_gain_of_bader_electrons_with_the_hole": 0.52, "correction_for_the_hole's_images_already_included_eV": -0.01}}, {"line": "Si 2p3/2", "atom": "Si2", "which_is": "surface Si bonded to 3 Co and 3 Si, and to O of the species", "atoms_like_it_with_itself": 1, "bond_lengths_ang": {"Co": [2.25, 2.26, 2.26], "Si": [2.55, 2.57, 2.58], "species O": [1.99]}, "height_over_the_clean_face's_outermost_heavy_atom_ang": -0.1, "binding_energy_eV": {"r²SCAN": 99.56, "RPBE": 99.63, "PBEsol": 99.72}, "shifts": [{"from": "the substrate's own line", "eV": {"r²SCAN": 0.17, "RPBE": 0.13, "PBEsol": 0.15}, "initial-state_part_in_r²SCAN_eV": 0.28, "final-state_part_in_r²SCAN_eV": -0.11}], "in_r²SCAN": {"bader_charge_without_and_with_the_hole_e": [0.82, -0.06], "correction_for_the_hole's_images_already_included_eV": 0.0}}], "agreement_of_the_functionals": {"shifts_whose_sign_they_agree_on": 2, "shifts_whose_sign_they_disagree_on": 0, "their_mean_span": "0.18 eV, or 55% of the shifts' mean size"}, "clean_face's_top_atoms'_binding_energies_in_r²SCAN_eV": ["Si bonded to 3 Co and 3 Si, 0.0 Å deep: 98.54", "Si bonded to 4 Co and 3 Si, 1.4 Å deep: 99.23", "Si bonded to 4 Co, 2.9 Å deep: 99.33"], "structure": {"about": "In Å, with z along the outward normal. The atoms with lines are numbered, and the rest of the species and the slab's nearest atoms follow.", "cell_ang": [[11.259, 0.0, 0.0], [-5.629, 9.75, 0.0], [0.0, 0.0, 20.0]], "atoms": ["O1 0.00 0.00 0.00", "Si2 0.28 0.17 -1.96", "H -0.89 0.38 0.14", "H -0.08 -0.96 0.14", "Co 2.16 1.25 -2.58", "Co 0.29 -2.00 -2.59", "Co -1.59 1.27 -2.59", "Si -1.60 -0.92 -3.31", "Si 0.29 2.37 -3.30", "Si 2.19 -0.93 -3.30", "Si -3.46 0.19 -1.87", "Si -1.57 -3.08 -1.87"]}, "run_times": ["the ground state of a slab in VASP, in PBEsol and then RPBE and then r²SCAN (84 atoms): 940 s on 16 vCPUs (AMD EPYC).", "a core hole of a slab in VASP, in PBEsol and then RPBE and then r²SCAN, 2 runs (84 atoms): 1,502 to 1,830 s each on 16 vCPUs (AMD EPYC)."]}